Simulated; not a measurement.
{"formula": "ZnTiN2", "space_group": "Pna2_1", "property": "electric field gradients and quadrupole couplings", "method": {"name": "r²SCAN", "program": "dft", "known_error": "In our tests on 74 crystals, 83 quadrupole couplings of various elements lay typically 10% from the measured ones, and within 25% four times in five, though small ones can be far off."}, "notes": ["The gradients are for atoms at rest. Vzz is the tensor's principal value of largest size. A coupling is the size of eQVzz/h, for the isotope's tabulated quadrupole moment Q (Stone, IAEA, INDC(NDS)-0833, 2021). A site's number counts its element's sites in the structure's order.", "The remaining notes are on the crystal's structure and ground state.", "The gap in r²SCAN is typically 20 to 30% too narrow, by our tests."], "caution": "Some of these results are doubtful; see the notes after them.", "structure": {"cell": {"a": 5.653, "b": 6.525, "c": 5.189}, "sites": [["Zn", "4a", 0.0867, 0.124, 0], ["Ti", "4a", 0.0835, 0.6258, 0.0008], ["N", "4a", 0.0709, 0.6147, 0.6301], ["N", "4a", 0.0896, 0.1349, 0.6058]], "relaxed_in": "r²SCAN", "starting_structure": "a calculated one from the Materials Project"}, "values": {"sites": {"Zn": {"Vzz_1e21_V_per_m2": -0.79, "asymmetry": 0.96, "isotope": "67Zn", "quadrupole_coupling_size_MHz": 2.34, "highest_NQR_line_MHz": 0.622}, "Ti": {"Vzz_1e21_V_per_m2": 1.36, "asymmetry": 0.88, "isotope": "49Ti", "quadrupole_coupling_size_MHz": 8.11, "highest_NQR_line_MHz": 1.6}, "N1": {"Vzz_1e21_V_per_m2": -2.22, "asymmetry": 0.52, "Vzz_axis": "at 28° to its shortest bond (to Ti)", "isotope": "14N", "quadrupole_coupling_size_MHz": 1.1, "highest_NQR_line_MHz": 0.966}, "N2": {"Vzz_1e21_V_per_m2": -2.36, "asymmetry": 0.55, "Vzz_axis": "at 31° to its shortest bond (to Ti)", "isotope": "14N", "quadrupole_coupling_size_MHz": 1.17, "highest_NQR_line_MHz": 1.03}}}, "ground_state": {"method": "r²SCAN", "program": "dft", "energy_above_hull_meV_per_atom": 0, "magnetic_order": "none"}, "notes_on_the_results": {"notes": ["By Löwdin's projections, N1's p orbital along the axis of Vzz holds 1.47 electrons, and the two across it 1.51 each on average; N2's p orbital along the axis of Vzz holds 1.48 electrons, and the two across it 1.51 each on average. These counts move charge from anions to cations, so they compare only between sites with like neighbours, and to about 0.03 electron. In our tests an imbalance of under 0.2 electron followed the gradient poorly.", "Where the asymmetry is near 1, Vzz's sign and axis say little.", "The remaining notes are on the crystal's structure and ground state.", "Only estimates put some other structures of this formula higher, so one may still be lower. They rest partly on a stored DFT result in the DFT code's r²SCAN, and partly on a structure that a learned potential relaxed, and DFT didn't."]}, "run_times": {"this_property": ["r²SCAN single point with electric field gradients (16 atoms, 200 k-points): 24 s on 4 vCPUs (AMD EPYC).", "r²SCAN single point (16 atoms, 200 k-points): 40 s on 4 vCPUs (AMD EPYC).", "Together these used 4.3 vCPU-minutes."]}}